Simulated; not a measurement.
{"formula": "Al2MoO4(SeO3)2", "space_group": "Pnma", "property": "spin–orbit splittings at the band edges", "method": {"name": "r²SCAN with spin–orbit coupling", "program": "dft", "known_error": "In our tests on 11 semiconductors with no atom heavier than tellurium, r²SCAN's split-off energies were typically 5% under the measured ones (in Carrier and Wei, arXiv:cond-mat/0403409), while its gaps are usually too narrow, and its spin splittings have had only one test against measurement (Sakano et al., arXiv:1205.3005)."}, "notes": ["The bands, and so the gap, were made self-consistent with spin–orbit coupling, with no atom moved.", "The crystal has an inversion, which with time reversal keeps every level twofold, so no band's spins are split.", "Coordinates of k are in the reciprocal axes of the conventional cell.", "The remaining notes are on the crystal's structure and ground state.", "In a wide-gap oxide of Ti, V, Nb, Ta, Mo or W, the gap in r²SCAN is typically 0 to 15% below the measured edge of absorption, by our tests."], "values": {"r²SCAN_gap_without_the_coupling_eV": 3.98, "r²SCAN_gap_with_the_coupling_eV": 3.98, "valence_top_at": "Γ", "conduction_bottom_at": "near k = (0, 0.37, 0)", "valence_spin_splitting_meV": 0, "valence_spin_splitting_coefficient_α_eV_Å": 0, "conduction_spin_splitting_meV": 0, "conduction_spin_splitting_coefficient_α_eV_Å": 0}, "structure": {"cell": {"a": 8.691, "b": 5.835, "c": 14.863}, "sites": [["Al", "8d", 0.0089, 0.0062, 0.1493], ["Mo", "4c", 0.3358, 0.25, 0.1638], ["Se", "4c", 0.2768, 0.25, 0.4904], ["Se", "4c", 0.3042, 0.25, 0.8091], ["O", "4c", 0.1012, 0.25, 0.7986], ["O", "4c", 0.1314, 0.25, 0.1097], ["O", "4c", 0.3999, 0.25, 0.5852], ["O", "4c", 0.4173, 0.25, 0.2816], ["O", "8d", 0.0797, 0.5199, 0.6141], ["O", "8d", 0.1491, 0.5244, 0.9347], ["O", "8d", 0.1632, 0.5239, 0.2393]], "relaxed_in": "r²SCAN", "starting_structure": "a guess, made by putting other elements into another crystal's structure, and relaxing or resizing it with learned potentials"}, "ground_state": {"method": "r²SCAN", "program": "dft", "energy_above_hull_meV_per_atom": 0, "magnetic_order": "none"}, "notes_on_the_results": {"notes": ["Without the coupling, neither edge is a threefold level that lies clear of the other bands, so no split-off energy is given."]}, "run_times": {"this_property": ["r²SCAN+SOC single point with band energies (60 atoms, 12 k-points, with a search for the band edges over many further k-points): 44 s on 16 vCPUs (AMD EPYC)."]}}